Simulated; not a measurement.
{"material": "amorphous SiO₂/largely crystalline HfO₂ with an oxide layer of 50% Eu and 50% Zr", "family": "dipole layers between amorphous silica and largely crystalline hafnia", "design": {"dopant": "Zr", "codopant": "Eu", "share": 50}, "added_cations_1e14_per_cm2": {"Eu": 3.63, "Zr": 3.63}, "method": "Learned potentials made this structure. NEP89 quenched the two films, and PET-MAD relaxed them, and then, with every mass set to 25 u, melted the middle of the stack at 5000 K, held it at 3200 K for 4.5 ps, cooled it to 1400 K in 9 ps and then to 100 K, and relaxed it. r²SCAN in VASP at 420 eV (PAW, Γ point, dipole correction) then relaxed it for up to 12 steps, towards 0.12 eV/Å. Atoms tagged 0 stayed where the potentials put them, and those tagged 2 moved as one body. A threshold shift is the vacuum step of a blank, which is the same stack with a layer of HfO₂, less this stack's. The learned potential is poor for open 4f shells, so it melted Y in place of Eu, and only the DFT relaxation tells the two apart. There Eu is trivalent, with its 4f electrons held in the core, so their levels are left out of the gap. Our DFT code has no PAW file of Eu, Gd or Yb with 4f in the core, so VASP calculated these cells. The undoped ones are our DFT code's.", "check_against_measurements": "This method missed its check: for six elements, differences between mean shifts were 0.32 V off, where 0.25 was allowed and predicting no change gives 0.44. That supports a large change's direction, and not its size. The other quantities are unchecked. No measured shift was compared for Eu. No measured shift was compared for Zr.", "limits": "There is no silicon channel, gate metal or fixed charge, and the layer was put at the interface by hand. The potentials have no explicit long-range electrostatics. PET-MAD's energies favour large dipoles more than r²SCAN's do, so it probably exaggerates differences between layers. The slab's free faces can set its gap. The melt's height is fixed by an assumed volume for each oxide, which the added thickness mostly repeats.", "note": "This is one small glass. Its step scatters from glass to glass by 0.6 to 1.2 V, depending on the layer, so only the mean of many is a prediction. A state's shares are of its weight inside VASP's PAW spheres, and another division would give other shares.", "zero_of_the_shifts": "The blank only adds HfO₂ to HfO₂, which should shift nothing, yet its vacuum step lies 0.26 ± 0.05 V from that of the stack with no layer, for an unknown cause. So the zero of these shifts is unsure by about that much, and those from the blank were mostly more negative than the measured ones.", "threshold_shift_of_all_cells_V": {"mean": -0.274, "standard_error": 0.07, "cells": 127, "mean_from_the_stack_with_no_layer": -0.013}, "r2SCAN": {"vacuum_step_hafnia_less_silica_eV": -1.061, "slab_gap_eV": 3.974, "highest_filled_state_shares": {"O": 0.93, "Si": 0.0, "Hf": 0.04, "Eu": 0.02, "Zr": 0.0}, "lowest_empty_state_shares": {"O": 0.15, "Si": 0.0, "Hf": 0.22, "Eu": 0.02, "Zr": 0.61}, "threshold_shift_V": -0.216, "largest_force_left_eV_per_angstrom": 0.114, "dopants": {"Eu": {"effective_coordination_number": 5.76, "oxygen_bond_angstrom": 2.336, "share_of_its_oxygens_on_Si": 0.3, "share_of_its_oxygens_on_Hf": 0.65}, "Zr": {"effective_coordination_number": 5.06, "oxygen_bond_angstrom": 2.073, "share_of_its_oxygens_on_Si": 0.37, "share_of_its_oxygens_on_Hf": 0.63}}, "Si_O_Si_bridges": 42, "oxygens_on_one_Si": 12, "O_O_bonds": 0}, "structure_from_the_learned_potentials": {"cell_angstrom": [10.5, 10.5, 29.0], "elements": "O O O O O O Si O Si Si Si O O O O O Si Si Si O O O O O O Si Si Si O O O Si O O O O Si O O O O Si O O O O Si Si O O Si Si O O Si O O O O O Si Si Si Si O O O Si O O O Si O O Hf O O Hf Hf Hf O O O Hf O O O O Hf O O O Hf O O Hf O O O O Hf O Hf O O Hf O O O O O O Hf Hf Hf O Hf Hf O O O Hf Hf O Hf O O O Hf O Hf O O O O O O O O Hf Hf O O Hf O O O O O O Eu Zr O Eu O O O Eu O O Zr O O Zr Eu Zr", "tags": "0100011001001011101011011001110111101000011011110111000011000001101010102222111211211221221221212221112212222111221111111222111212112121212222111111111111111111111111", "positions_angstrom": [[2.609, 7.785, 8.114], [6.429, 6.802, 12.146], [5.663, 5.964, 8.33], [4.306, 8.141, 6.165], [8.296, 1.01, 6.002], [8.168, 8.656, 11.744], [2.659, 2.93, 15.644], [8.242, 5.737, 7.325], [5.286, 4.387, 8.264], [9.483, 4.667, 11.335], [10.488, 8.053, 6.279], [6.395, 3.799, 7.255], [2.16, 2.873, 14.062], [2.153, 3.563, 5.545], [5.132, 3.762, 9.767], [1.395, 9.747, 9.166], [1.684, 5.73, 10.959], [8.825, 5.439, 5.839], [1.288, 8.133, 8.946], [3.838, 4.085, 7.602], [3.246, 2.591, 11.594], [2.916, 5.976, 11.966], [0.274, 1.742, 5.835], [4.773, 1.206, 10.029], [6.194, 10.217, 12.689], [6.728, 1.001, 6.332], [0.624, 3.317, 6.079], [10.204, 0.318, 12.191], [7.609, 7.036, 9.631], [10.056, 0.141, 10.587], [6.477, 1.127, 7.96], [5.747, 0.277, 9.131], [0.523, 4.994, 11.965], [6.928, 10.289, 10.162], [3.41, 0.683, 13.448], [6.797, 8.0, 7.349], [0.75, 3.561, 9.211], [1.538, 8.068, 5.761], [9.853, 0.628, 8.03], [2.889, 5.972, 6.09], [6.051, 10.086, 5.908], [3.013, 6.839, 13.39], [1.077, 1.987, 9.479], [4.785, 4.361, 5.185], [0.087, 9.54, 13.04], [1.878, 4.585, 9.821], [2.462, 1.797, 12.796], [0.378, 0.518, 9.281], [9.567, 6.902, 5.541], [9.838, 4.108, 9.855], [7.45, 10.151, 11.716], [7.699, 7.182, 11.231], [9.976, 4.324, 5.51], [4.895, 9.647, 8.23], [7.15, 6.618, 8.142], [6.222, 2.207, 5.348], [9.83, 3.956, 17.521], [7.033, 10.357, 20.34], [7.487, 4.775, 5.076], [0.604, 3.731, 7.634], [3.409, 4.463, 6.068], [5.507, 8.925, 6.911], [6.265, 3.812, 5.634], [4.753, 2.606, 10.884], [1.476, 6.838, 13.93], [0.049, 7.833, 7.931], [0.899, 1.451, 12.413], [2.859, 7.511, 6.53], [8.928, 6.18, 11.602], [9.984, 9.557, 5.93], [8.989, 3.926, 14.683], [9.77, 0.587, 6.423], [8.828, 3.647, 21.91], [1.835, 8.898, 21.917], [7.078, 10.312, 22.395], [3.578, 1.252, 23.924], [1.689, 4.139, 18.691], [3.486, 0.471, 17.892], [0.518, 5.682, 17.865], [5.33, 2.399, 23.498], [4.168, 3.438, 15.853], [6.625, 7.626, 19.521], [3.583, 8.943, 23.875], [10.45, 9.356, 17.768], [4.524, 4.411, 18.204], [1.831, 6.176, 22.107], [7.081, 6.503, 23.919], [8.594, 9.113, 18.608], [7.08, 5.062, 22.394], [1.83, 3.648, 21.913], [2.068, 1.77, 16.617], [5.333, 3.645, 21.911], [3.579, 10.311, 22.398], [6.51, 1.778, 14.793], [8.83, 8.896, 21.913], [8.816, 0.642, 19.645], [0.081, 6.503, 23.922], [5.328, 0.925, 22.11], [7.08, 1.253, 23.92], [2.015, 9.493, 18.066], [8.22, 5.299, 15.941], [8.462, 6.576, 17.784], [8.829, 2.4, 23.495], [3.581, 3.694, 23.869], [0.058, 10.138, 20.242], [1.832, 7.647, 23.499], [1.83, 0.926, 22.109], [0.079, 1.254, 23.922], [3.582, 6.501, 23.92], [3.723, 5.097, 20.384], [5.786, 8.824, 15.126], [7.234, 4.215, 17.322], [0.08, 10.313, 22.398], [3.58, 5.062, 22.393], [8.7, 7.154, 19.643], [4.599, 1.915, 18.732], [5.819, 7.035, 14.009], [5.256, 5.988, 19.355], [9.95, 8.986, 15.993], [9.842, 5.42, 19.738], [6.567, 4.954, 14.48], [5.331, 7.648, 23.495], [1.83, 2.399, 23.497], [0.079, 8.944, 23.873], [5.42, 9.236, 19.862], [3.534, 10.086, 20.192], [7.082, 5.17, 20.106], [8.83, 0.923, 22.107], [2.167, 8.536, 19.85], [5.328, 8.897, 21.91], [0.6, 2.405, 18.174], [3.928, 7.599, 19.734], [5.331, 6.174, 22.105], [3.974, 6.006, 14.53], [7.077, 8.945, 23.87], [10.212, 6.023, 15.859], [7.08, 3.696, 23.871], [4.063, 8.033, 13.233], [0.077, 3.695, 23.868], [0.08, 5.063, 22.395], [8.831, 7.648, 23.498], [8.831, 6.175, 22.107], [2.136, 1.64, 19.195], [8.386, 3.851, 19.063], [5.339, 6.638, 17.289], [9.836, 2.465, 19.748], [1.203, 7.142, 10.263], [5.811, 2.792, 12.098], [8.574, 0.672, 12.417], [1.842, 4.314, 16.031], [6.858, 8.278, 17.02], [3.314, 3.288, 19.574], [7.728, 7.146, 15.068], [9.975, 7.934, 14.237], [8.606, 3.619, 12.108], [7.523, 2.042, 18.75], [2.32, 6.486, 17.438], [0.53, 4.644, 14.308], [0.352, 7.61, 19.011], [9.927, 0.775, 17.794], [7.162, 3.262, 13.531], [4.465, 0.79, 16.184], [5.22, 9.663, 17.973], [5.161, 0.15, 14.344], [5.933, 2.462, 17.028], [3.762, 5.496, 16.565]]}, "structure_after_r2SCAN": {"cell_angstrom": [10.5, 10.5, 29.0], "elements": "O O O O O O Si O Si Si Si O O O O O Si Si Si O O O O O O Si Si Si O O O Si O O O O Si O O O O Si O O O O Si Si O O Si Si O O Si O O O O O Si Si Si Si O O O Si O O O Si O O Hf O O Hf Hf Hf O O O Hf O O O O Hf O O O Hf O O Hf O O O O Hf O Hf O O Hf O O O O O O Hf Hf Hf O Hf Hf O O O Hf Hf O Hf O O O Hf O Hf O O O O O O O O Hf Hf O O Hf O O O O O O Eu Zr O Eu O O O Eu O O Zr O O Zr Eu Zr", "tags": "0100011001001011101011011001110111101000011011110111000011000001101010102222111211211221221221212221112212222111221111111222111212112121212222111111111111111111111111", "positions_angstrom": [[2.609, 7.785, 8.114], [6.316, 6.766, 12.094], [5.663, 5.964, 8.33], [4.306, 8.141, 6.165], [8.296, 1.01, 6.002], [8.097, 8.615, 11.794], [2.47, 2.796, 15.469], [8.242, 5.737, 7.325], [5.286, 4.387, 8.264], [9.473, 4.668, 11.318], [10.488, 8.053, 6.279], [6.395, 3.799, 7.255], [2.062, 2.751, 13.877], [2.153, 3.563, 5.545], [5.152, 3.755, 9.749], [1.414, 9.773, 9.133], [1.67, 5.757, 10.892], [8.825, 5.439, 5.839], [1.289, 8.16, 8.933], [3.838, 4.085, 7.602], [3.207, 2.617, 11.474], [2.902, 6.007, 11.883], [0.274, 1.742, 5.835], [4.764, 1.182, 9.996], [6.084, 10.21, 12.562], [6.728, 1.001, 6.332], [0.624, 3.317, 6.079], [10.123, 0.3, 12.145], [7.607, 7.024, 9.634], [10.007, -0.001, 10.552], [6.477, 1.127, 7.96], [5.746, 0.262, 9.116], [0.507, 5.043, 11.866], [6.937, 10.226, 10.099], [3.275, 0.533, 13.106], [6.797, 8.0, 7.349], [0.703, 3.558, 9.207], [1.538, 8.068, 5.761], [9.853, 0.628, 8.03], [2.889, 5.972, 6.09], [6.051, 10.086, 5.908], [2.874, 6.827, 13.332], [0.997, 1.985, 9.508], [4.785, 4.361, 5.185], [-0.027, 9.609, 13.122], [1.838, 4.6, 9.764], [2.381, 1.74, 12.59], [0.349, 0.498, 9.29], [9.567, 6.902, 5.541], [9.767, 4.096, 9.832], [7.383, 10.122, 11.67], [7.617, 7.152, 11.234], [9.976, 4.324, 5.51], [4.895, 9.647, 8.23], [7.15, 6.618, 8.142], [6.222, 2.207, 5.348], [9.501, 3.941, 17.414], [6.671, 10.306, 20.024], [7.487, 4.775, 5.076], [0.604, 3.731, 7.634], [3.409, 4.463, 6.068], [5.507, 8.925, 6.911], [6.265, 3.812, 5.634], [4.735, 2.587, 10.829], [1.34, 6.805, 13.839], [0.049, 7.833, 7.931], [0.799, 1.453, 12.223], [2.859, 7.511, 6.53], [8.835, 6.141, 11.636], [9.984, 9.557, 5.93], [8.754, 3.542, 14.842], [9.77, 0.587, 6.423], [8.453, 3.612, 21.56], [1.46, 8.863, 21.567], [6.704, 10.276, 22.045], [3.204, 1.217, 23.574], [1.366, 4.063, 18.458], [3.144, 0.4, 17.634], [0.201, 5.65, 17.732], [4.955, 2.364, 23.148], [3.948, 3.369, 15.697], [6.377, 7.561, 19.258], [3.209, 8.908, 23.525], [10.138, 9.336, 17.615], [4.242, 4.32, 18.008], [1.457, 6.141, 21.757], [6.706, 6.467, 23.569], [8.334, 9.041, 18.5], [6.705, 5.026, 22.044], [1.456, 3.613, 21.563], [1.744, 1.67, 16.399], [4.958, 3.61, 21.561], [3.205, 10.276, 22.048], [6.303, 1.572, 14.704], [8.455, 8.861, 21.563], [8.475, 0.593, 19.404], [-0.293, 6.467, 23.572], [4.954, 0.889, 21.76], [6.706, 1.218, 23.57], [1.699, 9.388, 17.784], [8.017, 5.091, 15.903], [8.353, 6.439, 17.693], [8.454, 2.364, 23.145], [3.207, 3.658, 23.519], [-0.278, 10.124, 19.944], [1.458, 7.612, 23.149], [1.456, 0.89, 21.759], [-0.295, 1.218, 23.572], [3.207, 6.465, 23.57], [3.351, 5.09, 20.061], [5.722, 8.71, 14.929], [6.936, 4.205, 17.306], [-0.294, 10.278, 22.048], [3.206, 5.026, 22.043], [8.442, 7.12, 19.545], [4.25, 1.823, 18.488], [5.676, 6.884, 13.952], [4.985, 5.914, 19.095], [9.369, 8.78, 15.96], [9.636, 5.359, 19.687], [6.439, 4.709, 14.397], [4.956, 7.613, 23.145], [1.456, 2.364, 23.147], [-0.295, 8.909, 23.523], [5.109, 9.151, 19.514], [3.21, 9.99, 19.857], [6.775, 5.13, 19.902], [8.456, 0.888, 21.757], [1.915, 8.394, 19.536], [4.954, 8.861, 21.56], [0.283, 2.348, 17.935], [3.691, 7.533, 19.406], [4.956, 6.138, 21.755], [3.827, 5.911, 14.399], [6.703, 8.909, 23.52], [9.976, 5.86, 15.667], [6.706, 3.66, 23.521], [3.923, 8.042, 13.26], [-0.297, 3.66, 23.518], [-0.295, 5.028, 22.045], [8.456, 7.613, 23.148], [8.456, 6.14, 21.757], [1.807, 1.568, 18.931], [8.143, 3.798, 19.013], [5.082, 6.538, 17.067], [9.583, 2.372, 19.534], [1.175, 7.178, 10.24], [5.824, 2.719, 12.011], [8.49, 0.686, 12.331], [1.618, 4.177, 15.828], [6.825, 8.198, 16.822], [2.988, 3.218, 19.346], [7.518, 6.911, 14.955], [9.76, 7.822, 14.095], [8.812, 3.632, 12.301], [7.229, 2.035, 18.653], [2.002, 6.415, 17.293], [0.223, 4.384, 14.125], [0.063, 7.565, 18.857], [9.577, 0.728, 17.533], [7.116, 3.024, 13.532], [4.037, 0.703, 15.867], [4.971, 9.67, 17.661], [4.916, -0.051, 14.171], [5.7, 2.38, 16.868], [3.462, 5.399, 16.404]]}, "run_times": ["melt and quench of 2 cells with the learned potential PET-MAD, 64 runs (166 atoms): 3,130 to 5,239 s each on 4 vCPUs (AMD EPYC, Intel Xeon).", "r²SCAN relaxation in VASP, 128 runs (166 atoms): 823 to 12,157 s each on 16 vCPUs (AMD EPYC, Intel Xeon).", "HSE06 single point in VASP, 4 runs (166 atoms): 1,653 to 2,322 s each on 16 vCPUs (AMD EPYC, Intel Xeon)."]}